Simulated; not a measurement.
{"formula": "FeCoPt6", "space_group": "P4/mmm", "property": "relaxed structure and formation energy", "method": {"name": "r²SCAN", "program": "our DFT code", "known_error": "On magnetic metals in our tests, it missed measured formation enthalpies by 0.08 eV per atom and volumes by 2% on average. Its competing phases and elements may have used any of our builds. Put on one zero, their energies agreed within 0.13 meV per atom in nine of ten, but about one magnetic run in fifty ended in another state."}, "notes": ["A learned potential took the relaxation's first steps, and DFT finished it. No distortion of lower symmetry was looked for, except any that an order of spins or orbitals brings, so the crystal may be unstable against one.", "The values with spin–orbit coupling rest on a further run, with no atom moved and the spins started along c. All the others leave it out. In our tests on six compounds, our DFT code and VASP differed by 0.01 eV per atom on average in the coupling's effect on the formation energy.", "The hull is built from a list of measured and predicted phases of these elements, in the same method. Most of those were relaxed by a learned potential and then loosely by DFT, which in a few left the potential's cell as it was.", "In our tests the cohesive energies of 22 transition metals missed by 0.4 eV per atom on average, and a compound carries its elements' errors in proportion.", "The states at the Fermi level are averaged over about 0.1 eV.", "A label such as Pt1 counts that element's sites, in the structure's order.", "The formation energy is relative to ferromagnetic bcc Fe, ferromagnetic fcc Co (lower in r²SCAN than its usual form) and fcc Pt.", "Our list of phases has no other structure of this formula, so none was compared.", "r²SCAN puts the magnetic metals Cr, Fe and Co too low in energy beside many of their compounds, so one that has been made can seem unstable, most of all where that element is among its competing phases. In our tests, the formation energies of CoSb, Co₂P, Zr₂Co, HfCo₂, FeGe, FeSi and Cr₃Si lay about 0.1 to 0.2 eV per atom above measured ones, but those of Pt's alloys with Cr or Fe (CrPt₃, FePt, FePt₃ and Fe₃Pt) lay about as far below.", "r²SCAN can give a metal moments that are too large, or that the real one lacks, and can choose the wrong order."], "caution": "Some of these results are doubtful; see the notes after them.", "values": {"formation_energy_eV_per_atom": -0.216, "energy_above_hull_meV_per_atom": 2, "cohesive_energy_eV_per_atom": 5.65, "band_gap_eV": 0.0, "states_at_fermi_level_per_eV_per_atom": 0.82, "unenhanced_sommerfeld_coefficient_mJ_per_K2_per_mol_of_atoms": 1.94, "density_g_per_cm3": 18.33, "volume_Å3_per_atom": 14.56, "magnetic_order": "antiferromagnetic", "kind_of_order_is_decided_in_this_method": true, "net_moment_μB_per_formula_unit": 0.0, "formation_energy_with_spin_orbit_eV_per_atom": -0.198, "band_gap_with_spin_orbit_eV": 0.0, "states_at_fermi_level_with_spin_orbit_per_eV_per_atom": 0.84, "dimensions_of_bonding": 3, "is_polar": false, "nearest_neighbours_Å": {"Co–Pt": 2.74, "Fe–Pt": 2.74, "Pt–Pt": 2.74}, "neighbours": {"Fe": "12 Pt at 2.74 Å [cuboctahedron]", "Co": "12 Pt at 2.74 Å [cuboctahedron]", "Pt1": "4 Fe at 2.74 Å and 8 Pt at 2.74 Å [cuboctahedron]", "Pt2": "4 Co at 2.74 Å and 8 Pt at 2.74 Å [cuboctahedron]", "Pt3": "8 Pt at 2.74 Å, 2 Fe at 2.74 Å and 2 Co at 2.74 Å [cuboctahedron]"}, "shortest_distances_of_other_pairs_Å": {"Fe–Fe": 3.87, "Co–Co": 3.87, "Fe–Co": 3.88}, "lowest_mixture_of_other_formulas": [{"formula": "FePt5", "space_group": "Cmmm", "share_of_atoms": 0.5, "formation_energy_eV_per_atom": -0.225, "structure_is_from": "OQMD"}, {"formula": "FeCo2Pt6", "space_group": "Fmmm", "share_of_atoms": 0.375, "formation_energy_eV_per_atom": -0.228, "structure_is_by_analogy": true}, {"formula": "CoPt2", "space_group": "I4/mmm", "share_of_atoms": 0.125, "formation_energy_eV_per_atom": -0.152, "structure_is_from": "Alexandria"}], "energy_above_that_mixture_meV_per_atom": 2}, "structure": {"cell": {"a": 3.872, "c": 7.765}, "sites": [["Fe", "1a", 0, 0, 0], ["Co", "1b", 0, 0, 0.5], ["Pt", "1c", 0.5, 0.5, 0], ["Pt", "1d", 0.5, 0.5, 0.5], ["Pt", "4i", 0, 0.5, 0.2497]], "relaxed_in": "r²SCAN", "before_relaxation": {"source": "a calculated one from the Alexandria database", "space_group": "P4/mmm", "cell": {"a": 3.903, "c": 7.806}, "sites": [["Fe", "1a", 0, 0, 0], ["Co", "1b", 0, 0, 0.5], ["Pt", "1c", 0.5, 0.5, 0], ["Pt", "1d", 0.5, 0.5, 0.5], ["Pt", "4i", 0, 0.5, 0.2503]]}}, "notes_on_the_results": {"notes": ["The relaxed crystal is itself among the listed phases, one built by analogy with a form of FeNiPt₆.", "In its magnetic order, a distortion strains the crystal by up to 0.2% and shifts atoms by up to 0.02 Å, which is averaged out in the structure that is given."]}, "run_times": {"relaxation_and_ground_state": ["The learned potential PET-OMat, first guess at the structure, which DFT may not use (8 atoms): 9 s on 4 vCPUs (AMD EPYC).", "Our DFT code, r²SCAN single point, 16 runs: from 8 s (8 atoms, 294 k-points, light settings) to 54 s (16 atoms, 196 k-points, spin-polarised, light settings) on 4 vCPUs (AMD EPYC), summing to 6.9 min.", "Our DFT code, r²SCAN single point, 7 runs (spin-polarised): from 15 s (16 atoms, 192 k-points, light settings) to 66 s (32 atoms, 128 k-points, light settings) on 16 vCPUs (AMD EPYC), summing to 3.5 min.", "Our DFT code, r²SCAN relaxation, 3 runs (spin-polarised): from 12 s (8 atoms, 384 k-points, 4 steps) to 69 s (16 atoms, 400 k-points, 6 steps) on 16 vCPUs (AMD EPYC), summing to 1.8 min.", "Our DFT code, r²SCAN single point with band energies (16 atoms, 400 k-points, bands at 190 k-points, spin-polarised): 51 s on 16 vCPUs (AMD EPYC).", "Our DFT code, r²SCAN single point with density of states (16 atoms, 108 k-points, 864-point k-mesh for the density of states, spin-polarised): 35 s on 16 vCPUs (AMD EPYC).", "Our DFT code, r²SCAN+SOC single point with density of states (16 atoms, 108 k-points, 864-point k-mesh for the density of states): 2.2 min on 16 vCPUs (AMD EPYC).", "Together these used 2.9 vCPU-hours."]}}